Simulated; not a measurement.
{"formula": "CrB", "space_group": "Cmcm", "property": "optical response and colour of a metal", "method": {"name": "r²SCAN", "program": "dft", "known_error": "In our tests on 21 metals, its reflectance near 633 nm missed the measured one by 4 percentage points in the median, but by 19 to 28 in copper, TiN and AuAl₂, and in an earlier test by 38 in VN."}, "notes": ["The spectrum is that of independent particles, without local fields or spin–orbit coupling. The free electrons' damping isn't calculated, but taken as 0.1 eV. The transitions between bands are smeared by 0.1 eV, and their lifetimes, which would smooth peaks and dips, are left out.", "A reflectance is a flat surface's at normal incidence, and the colour is that of its mirror reflection in daylight. They and ε are means over polarisations. The film is free-standing and has that mean ε, and the sunlight is AM1.5G. The sphere is far smaller than the wavelength, and a value for a range is a mean over photon energy.", "These are the figures of the magnetic order that is given, and can change much with that order. The plasma energy and colour can be far off if the moments are false. Its magnetic order, with its orbitals, has less symmetry than the structure, and so adds to any difference between polarisations. Domains, or warmth, would average that part out.", "The lowest plasmon is taken as the first energy at which ε₁ rises through zero with an ε₂ under 2, or under 5 if that zero is sharp. The strongest peak of energy loss can lie far higher. Over 8 eV ε₁ often grazes zero, so the plasmon can be many eV wide, and another zero could have counted. Its energy hasn't been tested against measurement.", "The remaining notes are on the crystal's structure and ground state.", "A real form can lie above another if it is made at high pressure or temperature. DFT can also misrank two forms, as r²SCAN puts rutile above anatase, and hcp Co above bcc.", "r²SCAN puts the magnetic metals Cr, Fe and Co too low in energy beside many of their compounds, so one that has been made can seem unstable, most of all where that element is among its competing phases."], "caution": "The crystal's structure or ground state is in some doubt; see the notes after the results.", "values": {"unscreened_plasma_energy_of_free_electrons_eV": 3.58, "polarisation_of_plasmon_and_onset": "along c", "lowest_plasmon_eV": 10.53, "interband_onset_eV": null, "reflectance_percent": {"450 nm": 46, "550 nm": 50, "633 nm": 57, "650 nm": 58}, "permittivity_at_633_nm": {"ε1": -3.6, "ε2": 18}, "interband_ε2": {"0.5 eV": 117, "0.75 eV": 61, "1 eV": 55, "1.25 eV": 42, "1.5 eV": 28, "2 eV": 17, "3 eV": 14, "5 eV": 11}, "plasmonic_quality_−ε1/ε2_at_633_nm": 0.21, "colour_CIELAB": {"L*": 77, "a*": 4, "b*": 6, "C*": 7}, "sunlight_absorbed_by_an_opaque_piece_percent": 39, "daylight_through_a_10_nm_film_percent": 28, "width_of_hyperbolic_range_eV": null, "absorption_of_a_small_sphere_in_water_um2_per_um3": {"400 to 700 nm": 16, "700 to 1350 nm": 4.2}, "mean_interband_ε2_from_800_to_2500_nm": 55}, "structure": {"cell": {"a": 2.905, "b": 7.815, "c": 2.912}, "sites": [["Cr", "4c", 0, 0.1453, 0.25], ["B", "4c", 0, 0.4351, 0.25]], "relaxed_in": "r²SCAN", "starting_structure": "a measured one from the Crystallography Open Database"}, "ground_state": {"method": "r²SCAN", "program": "dft", "energy_above_hull_meV_per_atom": 7, "magnetic_order": "antiferromagnetic"}, "notes_on_the_results": {"notes": ["The free electrons' plasma energy is 3.58 eV (3.6 along a, 3.5 along b and 3.7 along c). The plasmon is given for light polarised along c, where the crystal conducts best. That polarisation's ε₁ first rises through zero at 2.40 eV, but with an ε₂ of 10 that is too damped to count as a plasmon. The lowest zero that is sharp, or has little loss, is the plasmon at 10.53 eV.", "For light polarised along c, the ε₂ of the transitions between bands is already over 1 at 0.3 eV, the lowest energy that is looked at, so no onset is given. A clear window, in which it stays under 1 just above the plasmon, is looked for only where the plasmon lies under 5 eV.", "At 633 nm, depending on the polarisation, it reflects 56% along a, 54% along b and 61% along c, a contrast of 6 points by the unrounded values.", "The absorption of a small sphere of it in water has no strong, clear peak between 0.5 and 5 eV, but rises to 51 μm² per μm³ by 5 eV. The sphere's plasmon needs ε₁ near −3.5 and a small ε₂.", "From 3.72 eV to 4.86 eV, ε₁ is negative for one polarisation and positive for another, and that is the widest of several such stretches. But to count as hyperbolic it has to be larger in size than ε₂ in both, and no such range is 0.05 eV wide. Within that stretch it comes nearest at 4.56 eV, where ε is −2.7 + 13i along a, 3.3 + 16i along b and −1.6 + 16i along c.", "The order of its spins splits polarisations that the structure makes alike, so its contrast between polarisations and any hyperbolic range may owe something to that order, and aren't given as values.", "The remaining notes are on the crystal's structure and ground state.", "The crystal lies 7 meV per atom above another structure of this formula, one from the Materials Project in space group I4_1/amd.", "DFT often gives a metal weak moments that the real one lacks, so this one's may not be real."]}, "run_times": {"this_property": ["r²SCAN single point with independent-particle optics (8 atoms, 3,456 k-points, 45 empty bands, spin-polarised): 16 min on 16 vCPUs (AMD EPYC)."]}}